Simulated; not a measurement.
{"material": "amorphous Nb₀.₉Ga₀.₁O₂.₄ on InGaAs₂", "family": "amorphous insulators on silicon, germanium and other cubic channels", "design": {"channel": "InGaAs2", "host": "Nb", "guest": "Ga", "share": 0.1, "nitrogen": 0}, "what": "one periodic stack of amorphous Nb₀.₉Ga₀.₁O₂.₄ and InGaAs₂(001), with two interfaces", "formula": "Ga28In24Nb36As40O108", "method": "A stack is periodic, with two abrupt interfaces on InGaAs₂(001), and has no native oxide, interlayer, hydrogen or fixed charge. Both of the channel's faces end in Ga and In. The insulator has just enough extra anions to take the electrons of the faces' cut bonds. The channel is an unstrained, ordered cell of eight atoms, and not a random alloy. The insulator was melted and quenched between the faces by the learned potential PET-MAD, with every mass set to 25 u, under restraints that keep the channel whole, its back bonds free of anions, the anions apart and the film unpolarised. Then r²SCAN relaxed it for up to about eight steps at one k-point, with the channel's inner planes held, and lined up the two sides by the potentials at their atoms. The insulator's edges are medians over 6 cells of the glass alone, which PET-MAD quenched and r²SCAN relaxed. They are from PBE0 with 1/ε∞ of exact exchange, in one snapshot of PET-MAD's zero-point and 300 K vibrations. The channel's edges are HSE06's at r²SCAN's lattice, with the valence edge raised as spin–orbit coupling raises r²SCAN's. The code is our DFT code, but for the channel's lattice and spin–orbit shift and the glass's ε∞, which are VASP's.", "check_against_measurements": {"summary": "This method failed its check, against internal photoemission from one group on 12 channels and photoemission from seven groups on silicon. Between channels, a change in the insulator's conduction edge over the channel's valence edge was 0.68 eV off (root mean square), where 0.5 was allowed and predicting no change gives 0.70. A change of insulator was 0.69 eV off for electrons, against 0.64, and 0.87 for holes, against 0.92. Without silica, both were about twice as far off as predicting no change. Against internal photoemission, the conduction edges of insulators other than silica lay 0.5 eV too low on silicon, on average, and 0.5 eV too high on germanium. Barriers for holes were 0.7 eV too high on average, and Al₂O₃'s and HfO₂'s on silicon 0.9 to 2.3 eV too high. Nine of the alloy channels weren't compared, SiGe among them. The channel's gap, which the barrier for electrons subtracts, is unchecked, as are the density, the permittivity and the bonds.", "properties": {}}, "caveats": ["The potential feels no long-range field, and it sets where the ions near the interface end up, and so the interface's dipole. Melting eight pairs again in r²SCAN moved their mean barriers by up to 0.7 eV, and the standard errors leave that out.", "A stack has a gap if r²SCAN gives it over 0.3 eV at its one k-point. The others are averaged in, and the mean is unsound if they are the majority.", "By our own rule, a cell is partly crystallised if its cations' strongest Bragg peak is over half a perfect crystal's. Glassy ones have 0.15 to 0.4 of it, and some lie between.", "The hybrid's gaps of these glasses can miss those of real films by about 2 eV either way. Silica's is 9.9 eV against a measured 8.9 (Afanas'ev and Stesmans, 2000)."], "this_stack": {"electron_barrier_ev": 0.901, "hole_barrier_ev": 3.987, "r2scan_gap_at_one_k_point_ev": 0.335}, "mean_of_all_stacks": {"electron_barrier_ev": 1.681, "hole_barrier_ev": 3.207, "percent_with_a_gap": 100.0}, "partly_crystallised": false, "strongest_bragg_peak_of_the_cations": 0.236, "mean_atom_of_the_channel_faces": {"bonds_to_insulator_anions": 2.312, "bonds_to_insulator_cations": 0.062, "bonds_along_the_face": 0.0, "share_with_under_four_bonds": 0.0}, "largest_force_left_ev_angstrom": 0.059, "quench_ps": 13.8, "structure_from_learned_potential": {"lattice_angstrom": [[11.782, 0.0, 0.0], [0.0, 11.782, 0.0], [0.0, 0.0, 37.805]], "sites_fractional": [["Ga", 0.9872, 0.9847, 0.3871], ["In", 0.247, 0.27, 0.39], ["Ga", 0.032, 0.5364, 0.3801], ["In", 0.2876, 0.8047, 0.3901], ["Ga", 0.5056, 0.008, 0.3891], ["In", 0.6983, 0.2385, 0.3997], ["Ga", 0.4688, 0.4923, 0.3747], ["In", 0.7649, 0.8038, 0.4048], ["As", 0.1102, 0.3751, 0.3473], ["As", 0.3804, 0.1335, 0.352], ["As", 0.1201, 0.8773, 0.3497], ["As", 0.3729, 0.6457, 0.3463], ["As", 0.6177, 0.3744, 0.3491], ["As", 0.8723, 0.133, 0.3558], ["As", 0.6227, 0.874, 0.3531], ["As", 0.877, 0.6462, 0.3554], ["Ga", 0.9893, 0.2417, 0.3125], ["In", 0.2518, 0.0051, 0.3118], ["Ga", 0.0007, 0.75, 0.3128], ["In", 0.2489, 0.5018, 0.31], ["Ga", 0.4984, 0.2508, 0.3115], ["In", 0.7538, 0.0023, 0.3136], ["Ga", 0.5087, 0.7537, 0.3114], ["In", 0.759, 0.5081, 0.3135], ["As", 0.1151, 0.125, 0.2727], ["As", 0.385, 0.375, 0.2727], ["As", 0.1151, 0.625, 0.2727], ["As", 0.385, 0.875, 0.2727], ["As", 0.6151, 0.125, 0.2727], ["As", 0.885, 0.375, 0.2727], ["As", 0.6151, 0.625, 0.2727], ["As", 0.885, 0.875, 0.2727], ["Ga", 0.0, 0.0, 0.2337], ["In", 0.25, 0.25, 0.2337], ["Ga", 0.0, 0.5, 0.2337], ["In", 0.25, 0.75, 0.2337], ["Ga", 0.5, 0.0, 0.2337], ["In", 0.75, 0.25, 0.2337], ["Ga", 0.5, 0.5, 0.2337], ["In", 0.75, 0.75, 0.2337], ["As", 0.1151, 0.375, 0.1948], ["As", 0.385, 0.125, 0.1948], ["As", 0.1151, 0.875, 0.1948], ["As", 0.385, 0.625, 0.1948], ["As", 0.6151, 0.375, 0.1948], ["As", 0.885, 0.125, 0.1948], ["As", 0.6151, 0.875, 0.1948], ["As", 0.885, 0.625, 0.1948], ["Ga", 0.0, 0.25, 0.1558], ["In", 0.25, 0.0, 0.1558], ["Ga", 0.0, 0.75, 0.1558], ["In", 0.25, 0.5, 0.1558], ["Ga", 0.5, 0.25, 0.1558], ["In", 0.75, 0.0, 0.1558], ["Ga", 0.5, 0.75, 0.1558], ["In", 0.75, 0.5, 0.1558], ["As", 0.1151, 0.125, 0.1169], ["As", 0.385, 0.375, 0.1169], ["As", 0.1151, 0.625, 0.1169], ["As", 0.385, 0.875, 0.1169], ["As", 0.6151, 0.125, 0.1169], ["As", 0.885, 0.375, 0.1169], ["As", 0.6151, 0.625, 0.1169], ["As", 0.885, 0.875, 0.1169], ["Ga", 0.9934, 0.007, 0.0804], ["In", 0.2504, 0.2509, 0.0755], ["Ga", 0.9971, 0.5006, 0.0753], ["In", 0.2469, 0.7518, 0.0803], ["Ga", 0.5018, 0.0036, 0.0764], ["In", 0.7453, 0.257, 0.0775], ["Ga", 0.5019, 0.4981, 0.081], ["In", 0.7496, 0.7502, 0.0776], ["As", 0.1118, 0.3746, 0.0349], ["As", 0.3989, 0.1343, 0.0342], ["As", 0.1212, 0.8922, 0.0461], ["As", 0.3776, 0.6163, 0.0459], ["As", 0.6091, 0.3827, 0.0412], ["As", 0.8744, 0.1202, 0.0403], ["As", 0.6183, 0.8774, 0.037], ["As", 0.8757, 0.631, 0.0336], ["Ga", 0.0053, 0.2245, 0.0012], ["In", 0.252, 0.0088, 0.0019], ["Ga", 0.9973, 0.7822, 0.0083], ["In", 0.2818, 0.4757, 0.0004], ["Ga", 0.507, 0.2634, 0.9905], ["In", 0.7741, 0.9783, 0.9958], ["Ga", 0.4834, 0.7483, 0.0087], ["In", 0.6938, 0.5358, 0.9991], ["O", 0.683, 0.3757, 0.6905], ["O", 0.1723, 0.9051, 0.7903], ["O", 0.5581, 0.2147, 0.515], ["O", 0.4364, 0.2225, 0.9456], ["O", 0.6807, 0.2062, 0.7458], ["O", 0.5686, 0.6524, 0.9771], ["O", 0.4575, 0.7358, 0.9114], ["O", 0.8182, 0.9744, 0.8856], ["O", 0.3714, 0.0068, 0.7328], ["O", 0.036, 0.4872, 0.4312], ["O", 0.7119, 0.8158, 0.7954], ["Nb", 0.7045, 0.8055, 0.5814], ["Nb", 0.8348, 0.5525, 0.7848], ["O", 0.6573, 0.8032, 0.5337], ["O", 0.8131, 0.4718, 0.6005], ["Nb", 0.1963, 0.0561, 0.809], ["O", 0.5642, 0.7087, 0.8482], ["Nb", 0.0771, 0.7725, 0.7897], ["O", 0.3568, 0.0533, 0.8022], ["O", 0.9838, 0.3926, 0.4946], ["O", 0.6599, 0.2409, 0.9766], ["O", 0.9517, 0.1637, 0.8517], ["O", 0.286, 0.5125, 0.4587], ["Nb", 0.9015, 0.3225, 0.8518], ["O", 0.0547, 0.3679, 0.8694], ["Nb", 0.8455, 0.9032, 0.7903], ["O", 0.1828, 0.6701, 0.7731], ["Nb", 0.3441, 0.1464, 0.7099], ["Nb", 0.4049, 0.1433, 0.4979], ["O", 0.783, 0.2652, 0.8186], ["O", 0.6906, 0.1915, 0.908], ["O", 0.0239, 0.1359, 0.6595], ["Nb", 0.2418, 0.7541, 0.9598], ["Nb", 0.1703, 0.8157, 0.4866], ["O", 0.2377, 0.3939, 0.9524], ["O", 0.2662, 0.8214, 0.5204], ["O", 0.0954, 0.1803, 0.5217], ["O", 0.9346, 0.8975, 0.9784], ["O", 0.3589, 0.3952, 0.8112], ["O", 0.4886, 0.0104, 0.4878], ["O", 0.6984, 0.9939, 0.9469], ["Nb", 0.3595, 0.1597, 0.5951], ["O", 0.5804, 0.0314, 0.7736], ["O", 0.9022, 0.3858, 0.6628], ["O", 0.4361, 0.4032, 0.9835], ["O", 0.5148, 0.7692, 0.4784], ["O", 0.3554, 0.1356, 0.5436], ["O", 0.5454, 0.9515, 0.8887], ["O", 0.0986, 0.1079, 0.9856], ["O", 0.9102, 0.8857, 0.4138], ["O", 0.8509, 0.3224, 0.4225], ["Nb", 0.2894, 0.5452, 0.7895], ["O", 0.9634, 0.183, 0.4691], ["O", 0.5387, 0.5111, 0.4839], ["O", 0.8999, 0.2665, 0.9662], ["Nb", 0.4702, 0.8254, 0.8716], ["Nb", 0.4614, 0.9434, 0.7721], ["O", 0.9954, 0.3416, 0.5749], ["O", 0.2035, 0.2404, 0.7071], ["O", 0.0925, 0.0471, 0.4204], ["Nb", 0.6087, 0.9005, 0.4932], ["O", 0.1175, 0.7067, 0.9842], ["O", 0.239, 0.7561, 0.4438], ["Ga", 0.4742, 0.6084, 0.9402], ["O", 0.7118, 0.6663, 0.4394], ["Nb", 0.1061, 0.1004, 0.4654], ["Nb", 0.7634, 0.3006, 0.9444], ["O", 0.1183, 0.3594, 0.6397], ["O", 0.0846, 0.9541, 0.4866], ["O", 0.4923, 0.5701, 0.4193], ["Nb", 0.1941, 0.3738, 0.8473], ["Nb", 0.9834, 0.3324, 0.4466], ["O", 0.4297, 0.619, 0.7898], ["O", 0.3785, 0.3907, 0.4036], ["O", 0.6923, 0.0164, 0.5238], ["O", 0.9928, 0.0838, 0.9197], ["O", 0.3441, 0.236, 0.7581], ["Nb", 0.4581, 0.4064, 0.45], ["Nb", 0.1503, 0.2039, 0.6541], ["O", 0.1043, 0.7455, 0.8391], ["Nb", 0.6904, 0.1505, 0.8021], ["O", 0.033, 0.8811, 0.9004], ["O", 0.4709, 0.8582, 0.8169], ["Ga", 0.6185, 0.0713, 0.6226], ["O", 0.3168, 0.8729, 0.8676], ["O", 0.8857, 0.4556, 0.8204], ["Nb", 0.6814, 0.0387, 0.9005], ["Nb", 0.6844, 0.164, 0.5386], ["O", 0.4763, 0.2247, 0.6985], ["Nb", 0.142, 0.3119, 0.7531], ["O", 0.9851, 0.5757, 0.6235], ["O", 0.2051, 0.7291, 0.9106], ["O", 0.6649, 0.1665, 0.5864], ["O", 0.1867, 0.9206, 0.956], ["Nb", 0.638, 0.2307, 0.7006], ["O", 0.2528, 0.2064, 0.834], ["Nb", 0.8123, 0.612, 0.6187], ["O", 0.9359, 0.6704, 0.7918], ["O", 0.6972, 0.8964, 0.4562], ["O", 0.6695, 0.1221, 0.6656], ["Nb", 0.1595, 0.8321, 0.8761], ["O", 0.217, 0.5322, 0.8346], ["O", 0.2685, 0.1025, 0.4738], ["O", 0.0135, 0.349, 0.7361], ["O", 0.851, 0.7542, 0.5902], ["Nb", 0.5709, 0.6393, 0.4565], ["O", 0.0936, 0.6715, 0.4857], ["O", 0.6015, 0.1017, 0.4125], ["O", 0.6754, 0.0708, 0.8423], ["O", 0.9347, 0.9084, 0.8294], ["O", 0.6739, 0.9337, 0.6071], ["O", 0.3284, 0.6184, 0.962], ["O", 0.7883, 0.5995, 0.6668], ["O", 0.2027, 0.16, 0.608], ["O", 0.5862, 0.3415, 0.4362], ["Nb", 0.9821, 0.2782, 0.5298], ["Ga", 0.8083, 0.4673, 0.6922], ["Nb", 0.9678, 0.0241, 0.8756], ["O", 0.4662, 0.0608, 0.6154], ["O", 0.4038, 0.9138, 0.41], ["O", 0.3609, 0.8282, 0.9875], ["O", 0.2907, 0.1014, 0.667], ["O", 0.2439, 0.4532, 0.7522], ["O", 0.9655, 0.855, 0.7601], ["O", 0.4737, 0.476, 0.9171], ["O", 0.1299, 0.1416, 0.7749], ["O", 0.1313, 0.2653, 0.4349], ["Nb", 0.3711, 0.358, 0.9302], ["O", 0.7349, 0.4508, 0.9526], ["Nb", 0.3879, 0.2414, 0.8044], ["O", 0.3004, 0.3468, 0.8837], ["O", 0.5415, 0.2291, 0.8104], ["Nb", 0.9805, 0.4204, 0.6222], ["O", 0.1593, 0.6198, 0.396], ["O", 0.8376, 0.505, 0.7387], ["Nb", 0.5709, 0.7189, 0.7982], ["O", 0.4086, 0.2938, 0.603], ["O", 0.1189, 0.3478, 0.802], ["O", 0.6584, 0.6764, 0.6054], ["O", 0.1288, 0.003, 0.8536], ["Ga", 0.0433, 0.9915, 0.956], ["O", 0.8303, 0.3468, 0.8922], ["O", 0.3888, 0.2917, 0.4761], ["O", 0.5179, 0.8019, 0.7557], ["O", 0.8277, 0.2299, 0.5292], ["O", 0.8099, 0.0507, 0.7808], ["Nb", 0.1658, 0.5933, 0.4458], ["O", 0.6822, 0.5951, 0.7917]]}, "structure_after_r2scan": {"lattice_angstrom": [[11.782, 0.0, 0.0], [0.0, 11.782, 0.0], [0.0, 0.0, 37.805]], "sites_fractional": [["Ga", 0.9933, 0.9809, 0.3868], ["In", 0.2555, 0.2661, 0.3895], ["Ga", 0.0384, 0.5353, 0.3814], ["In", 0.2899, 0.7949, 0.3903], ["Ga", 0.5069, 0.0025, 0.3891], ["In", 0.707, 0.2282, 0.3982], ["Ga", 0.4751, 0.4843, 0.3746], ["In", 0.7715, 0.7975, 0.4031], ["As", 0.1138, 0.3736, 0.3484], ["As", 0.3849, 0.1311, 0.3515], ["As", 0.1243, 0.8727, 0.3498], ["As", 0.3793, 0.6397, 0.3469], ["As", 0.6233, 0.3689, 0.3488], ["As", 0.8782, 0.1301, 0.3557], ["As", 0.6239, 0.8686, 0.3531], ["As", 0.8827, 0.6434, 0.3558], ["Ga", 0.9915, 0.2433, 0.3125], ["In", 0.2522, 0.0048, 0.312], ["Ga", 0.0021, 0.7502, 0.3126], ["In", 0.2494, 0.5021, 0.3105], ["Ga", 0.4999, 0.2506, 0.3112], ["In", 0.7536, 0.001, 0.3141], ["Ga", 0.5089, 0.7529, 0.3112], ["In", 0.7596, 0.5082, 0.3137], ["As", 0.1151, 0.125, 0.2727], ["As", 0.385, 0.375, 0.2727], ["As", 0.1151, 0.625, 0.2727], ["As", 0.385, 0.875, 0.2727], ["As", 0.6151, 0.125, 0.2727], ["As", 0.885, 0.375, 0.2727], ["As", 0.6151, 0.625, 0.2727], ["As", 0.885, 0.875, 0.2727], ["Ga", 0.0, 0.0, 0.2337], ["In", 0.25, 0.25, 0.2337], ["Ga", 0.0, 0.5, 0.2337], ["In", 0.25, 0.75, 0.2337], ["Ga", 0.5, 0.0, 0.2337], ["In", 0.75, 0.25, 0.2337], ["Ga", 0.5, 0.5, 0.2337], ["In", 0.75, 0.75, 0.2337], ["As", 0.1151, 0.375, 0.1948], ["As", 0.385, 0.125, 0.1948], ["As", 0.1151, 0.875, 0.1948], ["As", 0.385, 0.625, 0.1948], ["As", 0.6151, 0.375, 0.1948], ["As", 0.885, 0.125, 0.1948], ["As", 0.6151, 0.875, 0.1948], ["As", 0.885, 0.625, 0.1948], ["Ga", 0.0, 0.25, 0.1558], ["In", 0.25, 0.0, 0.1558], ["Ga", 0.0, 0.75, 0.1558], ["In", 0.25, 0.5, 0.1558], ["Ga", 0.5, 0.25, 0.1558], ["In", 0.75, 0.0, 0.1558], ["Ga", 0.5, 0.75, 0.1558], ["In", 0.75, 0.5, 0.1558], ["As", 0.1151, 0.125, 0.1169], ["As", 0.385, 0.375, 0.1169], ["As", 0.1151, 0.625, 0.1169], ["As", 0.385, 0.875, 0.1169], ["As", 0.6151, 0.125, 0.1169], ["As", 0.885, 0.375, 0.1169], ["As", 0.6151, 0.625, 0.1169], ["As", 0.885, 0.875, 0.1169], ["Ga", 0.9949, 0.0049, 0.08], ["In", 0.2493, 0.2504, 0.0753], ["Ga", 0.9971, 0.4991, 0.0753], ["In", 0.2505, 0.748, 0.0799], ["Ga", 0.5011, 0.0017, 0.0763], ["In", 0.7466, 0.2551, 0.0773], ["Ga", 0.5023, 0.4972, 0.0799], ["In", 0.7499, 0.7485, 0.0772], ["As", 0.1071, 0.3697, 0.0336], ["As", 0.3962, 0.1303, 0.0335], ["As", 0.1203, 0.8865, 0.0454], ["As", 0.3748, 0.6093, 0.0437], ["As", 0.6082, 0.3767, 0.0395], ["As", 0.8713, 0.1136, 0.0394], ["As", 0.6142, 0.8717, 0.0359], ["As", 0.8727, 0.6245, 0.0327], ["Ga", 0.0001, 0.2173, 0.0003], ["In", 0.2482, 0.0037, 0.0011], ["Ga", 0.9957, 0.7746, 0.0084], ["In", 0.2755, 0.4675, 0.998], ["Ga", 0.5029, 0.2577, 0.9897], ["In", 0.77, 0.9698, 0.9951], ["Ga", 0.4825, 0.7387, 0.0067], ["In", 0.6946, 0.5265, 0.9962], ["O", 0.6945, 0.3486, 0.6882], ["O", 0.1784, 0.8723, 0.7871], ["O", 0.5745, 0.1961, 0.5159], ["O", 0.4297, 0.2109, 0.9448], ["O", 0.6977, 0.1736, 0.7418], ["O", 0.5658, 0.6414, 0.9745], ["O", 0.4559, 0.7142, 0.907], ["O", 0.8121, 0.9527, 0.88], ["O", 0.3743, 0.9773, 0.7263], ["O", 0.0451, 0.4821, 0.4326], ["O", 0.7089, 0.7836, 0.7919], ["Nb", 0.7202, 0.7789, 0.5769], ["Nb", 0.8332, 0.5271, 0.7822], ["O", 0.6687, 0.7747, 0.5299], ["O", 0.8181, 0.4448, 0.5992], ["Nb", 0.1987, 0.0261, 0.8061], ["O", 0.5575, 0.6803, 0.8437], ["Nb", 0.0802, 0.7435, 0.7862], ["O", 0.3594, 0.0256, 0.7966], ["O", 0.9943, 0.3802, 0.4953], ["O", 0.6534, 0.2271, 0.9732], ["O", 0.9534, 0.1356, 0.8481], ["O", 0.2967, 0.5016, 0.4581], ["Nb", 0.9022, 0.2933, 0.848], ["O", 0.0568, 0.3379, 0.8634], ["Nb", 0.8483, 0.8644, 0.7867], ["O", 0.1771, 0.6352, 0.7685], ["Nb", 0.3528, 0.1178, 0.7042], ["Nb", 0.418, 0.1321, 0.4996], ["O", 0.7865, 0.2343, 0.814], ["O", 0.6869, 0.1705, 0.9047], ["O", 0.0263, 0.1065, 0.6536], ["Nb", 0.2386, 0.7479, 0.9591], ["Nb", 0.1918, 0.8057, 0.4885], ["O", 0.2323, 0.3826, 0.9493], ["O", 0.2922, 0.8148, 0.521], ["O", 0.1185, 0.1691, 0.5204], ["O", 0.9313, 0.8892, 0.9783], ["O", 0.3585, 0.3636, 0.8052], ["O", 0.499, 0.9994, 0.4878], ["O", 0.7028, 0.975, 0.9437], ["Nb", 0.3676, 0.1175, 0.5981], ["O", 0.5823, 0.0004, 0.7678], ["O", 0.9125, 0.3591, 0.6604], ["O", 0.4298, 0.3954, 0.9804], ["O", 0.5206, 0.7581, 0.475], ["O", 0.3726, 0.1167, 0.5456], ["O", 0.5435, 0.9272, 0.8856], ["O", 0.0959, 0.103, 0.9836], ["O", 0.9132, 0.8838, 0.4131], ["O", 0.8655, 0.3119, 0.4225], ["Nb", 0.2885, 0.5112, 0.7833], ["O", 0.979, 0.176, 0.4711], ["O", 0.5524, 0.4995, 0.4834], ["O", 0.8942, 0.25, 0.9634], ["Nb", 0.4685, 0.802, 0.8675], ["Nb", 0.4625, 0.9133, 0.7666], ["O", 0.9989, 0.3167, 0.5727], ["O", 0.2039, 0.1946, 0.7021], ["O", 0.0982, 0.0406, 0.4207], ["Nb", 0.6144, 0.8841, 0.4919], ["O", 0.1148, 0.6996, 0.9832], ["O", 0.2548, 0.7456, 0.4452], ["Ga", 0.4684, 0.5921, 0.939], ["O", 0.7243, 0.6584, 0.4386], ["Nb", 0.122, 0.0907, 0.4656], ["Nb", 0.759, 0.2845, 0.9416], ["O", 0.1261, 0.3269, 0.6353], ["O", 0.1063, 0.9446, 0.4869], ["O", 0.5061, 0.5587, 0.4188], ["Nb", 0.1982, 0.3437, 0.8426], ["Nb", 0.9965, 0.3257, 0.4464], ["O", 0.4252, 0.5882, 0.7841], ["O", 0.3894, 0.3809, 0.4038], ["O", 0.6957, 0.9906, 0.5267], ["O", 0.9881, 0.0561, 0.9167], ["O", 0.3406, 0.2058, 0.7525], ["Nb", 0.4702, 0.3949, 0.4505], ["Nb", 0.1542, 0.1718, 0.6479], ["O", 0.1084, 0.7115, 0.8353], ["Nb", 0.6932, 0.12, 0.7977], ["O", 0.0276, 0.852, 0.8941], ["O", 0.4731, 0.8333, 0.8118], ["Ga", 0.6348, 0.0382, 0.6204], ["O", 0.316, 0.8487, 0.8616], ["O", 0.885, 0.4278, 0.8167], ["Nb", 0.6774, 0.018, 0.8981], ["Nb", 0.6978, 0.1398, 0.5396], ["O", 0.488, 0.1975, 0.6983], ["Nb", 0.1454, 0.2777, 0.7478], ["O", 0.9946, 0.5475, 0.6197], ["O", 0.2068, 0.7186, 0.9088], ["O", 0.6786, 0.145, 0.5875], ["O", 0.1814, 0.9118, 0.954], ["Nb", 0.6504, 0.2027, 0.6977], ["O", 0.2577, 0.176, 0.8299], ["Nb", 0.8232, 0.5865, 0.6158], ["O", 0.9269, 0.6508, 0.7901], ["O", 0.7044, 0.8884, 0.4556], ["O", 0.6797, 0.0914, 0.664], ["Nb", 0.1586, 0.8056, 0.8716], ["O", 0.2179, 0.5011, 0.8287], ["O", 0.2847, 0.0962, 0.4729], ["O", 0.0178, 0.3135, 0.7299], ["O", 0.8655, 0.7232, 0.5848], ["Nb", 0.5844, 0.6273, 0.4556], ["O", 0.1162, 0.661, 0.4892], ["O", 0.608, 0.0932, 0.4115], ["O", 0.6666, 0.0496, 0.8387], ["O", 0.9353, 0.8731, 0.8259], ["O", 0.6983, 0.904, 0.605], ["O", 0.3238, 0.6097, 0.96], ["O", 0.8013, 0.5751, 0.6642], ["O", 0.2028, 0.1137, 0.6035], ["O", 0.596, 0.3288, 0.4357], ["Nb", 0.9944, 0.2553, 0.5265], ["Ga", 0.8191, 0.4417, 0.6894], ["Nb", 0.964, 0.995, 0.873], ["O", 0.484, 0.0177, 0.6124], ["O", 0.4015, 0.9113, 0.4092], ["O", 0.3603, 0.8203, 0.985], ["O", 0.317, 0.0857, 0.6581], ["O", 0.2456, 0.4195, 0.7453], ["O", 0.9716, 0.8255, 0.7561], ["O", 0.4661, 0.4615, 0.9145], ["O", 0.1293, 0.1075, 0.7721], ["O", 0.1428, 0.2587, 0.4346], ["Nb", 0.3647, 0.3436, 0.928], ["O", 0.7331, 0.4351, 0.9496], ["Nb", 0.3903, 0.21, 0.7983], ["O", 0.2992, 0.3238, 0.8798], ["O", 0.5442, 0.2033, 0.8006], ["Nb", 0.9872, 0.3924, 0.6189], ["O", 0.1631, 0.6207, 0.3979], ["O", 0.8458, 0.4808, 0.7363], ["Nb", 0.5693, 0.69, 0.7941], ["O", 0.4087, 0.2514, 0.61], ["O", 0.1236, 0.3157, 0.7962], ["O", 0.6718, 0.6523, 0.6019], ["O", 0.1274, 0.976, 0.8498], ["Ga", 0.0393, 0.9835, 0.9568], ["O", 0.8313, 0.3206, 0.8882], ["O", 0.4052, 0.2829, 0.4789], ["O", 0.5175, 0.7706, 0.7509], ["O", 0.8436, 0.1954, 0.5289], ["O", 0.8103, 0.0122, 0.7791], ["Nb", 0.1764, 0.5853, 0.4475], ["O", 0.6786, 0.5647, 0.7876]]}, "definitions": "The barrier for holes is the channel's valence edge less the insulator's, and that for electrons is the insulator's conduction edge less the channel's. By our own rule, the glass's valence edge passes over one filled level for every 20 anions, which in oxides usually puts it 0.2 to 0.7 eV under the highest, and with nitrogen can put it further. Its conduction edge passes over up to as many empty levels that are spread over fewer than ten atoms.", "run_times": ["r²SCAN and HSE06 on the channel's crystal in our DFT code (8 atoms): 279 s on 16 vCPUs (AMD EPYC).", "melt, quench and vibrations of the glass with PET-MAD, 6 runs (102 atoms): 2,081 to 2,597 s each on 4 vCPUs (AMD EPYC).", "r²SCAN relaxation of the glass in our DFT code, 6 runs (102 atoms): 242 to 1,016 s each on 16 vCPUs (AMD EPYC, Intel Xeon).", "levels of the glass in our DFT code, once with HSE06 and twice with dielectric-dependent PBE0, 6 runs (102 atoms): 358 to 429 s each on 16 vCPUs (AMD EPYC).", "melt and quench of the insulator on the channel with PET-MAD, 10 runs (236 atoms): 868 to 1,286 s each on 16 vCPUs (AMD EPYC).", "r²SCAN relaxation of the stack in our DFT code, 10 runs (236 atoms): 397 to 866 s each on 16 vCPUs (AMD EPYC, Intel Xeon)."]}